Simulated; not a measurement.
{"formula": "Ba3Si2P4", "space_group": "C2/c", "property": "large polarons", "method": {"name": "r²SCAN+rVV10, by Fröhlich's model and Feynman's solution of it, from the band masses, the Born charges and the vibrations at Γ, with the response to a field in r²SCAN", "program": "dft", "known_error": "In our tests on six simple semiconductors and halides, the electrons' coupling lay within 20% of the value that follows from measurements in five (listed by Devreese, arXiv:cond-mat/0004497) and was half of it in CuCl (whose measured phonon we took from memory), and holes, edges of d or f bands and compounds of Pb, Bi or Po weren't tested."}, "notes": ["Masses are in electron masses, at the polar phonons' energy from each band edge, and α is the Fröhlich coupling. The model leaves out short-range forces, which can trap a carrier whatever its α.", "Here k is in the reciprocal vectors of the cell that is given."], "caution": "Some of these results are doubtful; see the notes after them.", "values": {"electron_frohlich_coupling": 1.39, "electron_polaron_binding_meV": 31, "electron_polaron_mass_m_e": 0.57, "hole_frohlich_coupling": 2.06, "hole_polaron_binding_meV": 48, "hole_polaron_mass_m_e": 1.7, "mean_longitudinal_polar_phonon_meV": 23}, "structure": {"cell": {"a": 9.399, "b": 16.993, "c": 7.53, "beta": 122.49}, "sites": [["Ba", "4e", 0, 0.0559, 0.25], ["Ba", "4e", 0, 0.5641, 0.25], ["Ba", "4e", 0, 0.8068, 0.25], ["Si", "8f", 0.1507, 0.3173, 0.3456], ["P", "8f", 0.2392, 0.4239, 0.256], ["P", "8f", 0.2452, 0.1982, 0.2998]], "relaxed_in": "r²SCAN+rVV10", "starting_structure": "a guess, made by putting other elements into another crystal's structure, and relaxing or resizing it with learned potentials"}, "ground_state": {"method": "r²SCAN+rVV10", "program": "dft", "energy_above_hull_meV_per_atom": 5, "magnetic_order": "none"}, "notes_on_the_results": {"notes": ["ε∞ is 7.96 and ε₀ is 19.1, and 1/ε∞ − 1/ε₀, as a mean over directions, is 0.0727. The longitudinal polar modes that screen most lie between 6 and 55 meV. One mean stands for them only roughly.", "Electrons, at Γ: the conductivity mass is 0.42, and α uses ⟨√m⟩² = 0.49. Summed over the polar modes, α is 1.39, and with a mean phonon of 22 meV the length √(ħ/2mω) is 18.8 Å. The polaron is bound by 31.0 meV, and its mass is 0.57. With the band's anisotropy, the coupling is taken to add to the polaron's mass as α = 1.59 would in a round band. By direction and band, the masses run from about 0.28 to 2.0 or more, so one mass stands for them only roughly.", "Holes, at a point near k = (0.33, 0, −0.43): the conductivity mass is 1.1, and α uses ⟨√m⟩² = 1.2. Summed over the polar modes, α is 2.06, and with a mean phonon of 23 meV the length √(ħ/2mω) is 12.0 Å. The polaron is bound by 47.8 meV, and its mass is 1.7.", "With so narrow a calculated gap, ε∞ and a light band's mass can be far off, and the polarons' values with them.", "The remaining notes are on the crystal's structure and ground state.", "At its size, the gap in r²SCAN+rVV10 is typically 20 to 40% too narrow, by our tests, and can be under half the real one."]}, "run_times": {"this_property": ["r²SCAN+rVV10 finite-difference Γ-point phonons with their ground state (18 atoms, 48 k-points): 2.8 min on 16 vCPUs (AMD EPYC).", "r²SCAN DFPT permittivity and Born charges with their ground state (18 atoms, 48 k-points, further k-points of its own for the field's response): 57 s on 16 vCPUs (AMD EPYC).", "r²SCAN+rVV10 single point with band energies, 5 runs (18 atoms, 48 k-points): from 8 s (bands at 1 k-point) to 30 s (bands at 197 k-points) on 16 vCPUs (AMD EPYC), summing to 80 s.", "Together these used 81 vCPU-minutes."]}}